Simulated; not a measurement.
{"formula": "Ta4Rh5Zn", "space_group": "P4/mmm", "property": "optical response and colour of a metal", "method": {"name": "r²SCAN", "program": "dft", "known_error": "In our tests on 21 metals, its reflectance near 633 nm missed the measured one by 4 percentage points in the median, but by 19 to 28 in copper, TiN and AuAl₂, and in an earlier test by 38 in VN."}, "notes": ["The spectrum is that of independent particles, without local fields or spin–orbit coupling. The free electrons' damping isn't calculated, but taken as 0.1 eV. The transitions between bands are smeared by 0.1 eV, and their lifetimes, which would smooth peaks and dips, are left out.", "A reflectance is a flat surface's at normal incidence, and the colour is that of its mirror reflection in daylight. They and ε are means over polarisations. The film is free-standing and has that mean ε, and the sunlight is AM1.5G. The sphere is far smaller than the wavelength, and a value for a range is a mean over photon energy.", "The lowest plasmon is taken as the first energy at which ε₁ rises through zero with an ε₂ under 2, or under 5 if that zero is sharp. The strongest peak of energy loss can lie far higher. Over 8 eV ε₁ often grazes zero, so the plasmon can be many eV wide, and another zero could have counted. Its energy hasn't been tested against measurement."], "values": {"unscreened_plasma_energy_of_free_electrons_eV": 6.23, "least_unscreened_plasma_energy_over_polarisations_eV": 5.42, "polarisation_of_plasmon_and_onset": "across c", "lowest_plasmon_eV": 14.38, "interband_onset_eV": null, "reflectance_percent": {"450 nm": 55, "550 nm": 58, "633 nm": 57, "650 nm": 56}, "permittivity_at_633_nm": {"ε1": 2.7, "ε2": 27}, "interband_ε2": {"0.5 eV": 61, "0.75 eV": 31, "1 eV": 21, "1.25 eV": 17, "1.5 eV": 18, "2 eV": 26, "3 eV": 17, "5 eV": 11}, "colour_CIELAB": {"L*": 80, "a*": -2, "b*": 2, "C*": 3}, "sunlight_absorbed_by_an_opaque_piece_percent": 37, "daylight_through_a_10_nm_film_percent": 17, "width_of_hyperbolic_range_eV": 0.0, "absorption_of_a_small_sphere_in_water_um2_per_um3": {"400 to 700 nm": 12, "700 to 1350 nm": 5.8}, "mean_interband_ε2_from_800_to_2500_nm": 26}, "structure": {"cell": {"a": 2.886, "c": 18.23}, "sites": [["Ta", "2g", 0, 0, 0.1037], ["Ta", "2g", 0, 0, 0.3118], ["Rh", "1c", 0.5, 0.5, 0], ["Rh", "2h", 0.5, 0.5, 0.2078], ["Rh", "2h", 0.5, 0.5, 0.4103], ["Zn", "1b", 0, 0, 0.5]], "relaxed_in": "r²SCAN", "starting_structure": "a calculated one from the Alexandria database"}, "ground_state": {"method": "r²SCAN", "program": "dft", "energy_above_hull_meV_per_atom": 63, "magnetic_order": "none"}, "notes_on_the_results": {"notes": ["The free electrons' plasma energy is 6.23 eV (6.6 across c and 5.4 along c). The plasmon is given for light polarised across c, where the crystal conducts best. That polarisation's ε₁ first rises through zero at 1.46 eV, but with an ε₂ of 20 that is too damped to count as a plasmon. The lowest zero that is sharp, or has little loss, is the plasmon at 14.38 eV.", "Up to 8 eV, the mean ε₂ of the transitions between bands has a local peak of 26 at 2.0 eV. For light polarised across c, the ε₂ of the transitions between bands is already over 1 at 0.3 eV, the lowest energy that is looked at, so no onset is given. A clear window, in which it stays under 1 just above the plasmon, is looked for only where the plasmon lies under 5 eV.", "At 633 nm, depending on the polarisation, it reflects 59% across c and 53% along c, a contrast of 5 points by the unrounded values.", "Between 0.5 and 5 eV, a small sphere of it in water absorbs with its most prominent peak at 1.45 eV, where its cross-section for each volume is 8.5 μm² per μm³ and ε is −6.1 + 15i for the polarisation that absorbs most. By 5 eV that cross-section has risen further, to 49. The sphere's plasmon needs ε₁ near −3.5 and a small ε₂.", "From 2.89 eV to 4.88 eV, ε₁ is negative for one polarisation and positive for another, and that is the widest of several such stretches. But to count as hyperbolic it has to be larger in size than ε₂ in both, and no such range is 0.05 eV wide. Within that stretch it comes nearest at 3.88 eV, where ε is −3.9 + 15i across c and 3.6 + 13i along c."]}, "run_times": {"this_property": ["r²SCAN single point with independent-particle optics (10 atoms, 484 k-points, 242-point k-mesh for the optics, 171 bands, k·p interpolation between the k-points): 1.8 min on 4 vCPUs (AMD EPYC)."]}}